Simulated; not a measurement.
{"fragment": "cyclo[CCH(O)CH2CH2CHCH]", "formula": "C6H7O", "face": "Ru(10-11)", "about": "Part of a network of reactions for the thermal atomic layer deposition of Ru on itself. The slab was cut from the crystal at rev-vdW-DF2's lattice (a = 2.711, c = 4.276 Å), and is 6.5 Å thick, with its lowest 50% of atoms held. In rev-vdW-DF2 its surface energy is 10% above that of the lowest face that was tried, (0001). In rev-vdW-DF2's tests of this slab with Cl, CO and an adatom, a finer k-mesh than the energies' moved an energy of adsorption by up to 0.02 eV (1.0%), a wider cell (where the site was the same) by 0.008 eV (0.4%), and more held layers by 0.09 eV (4.8%), where the percentages are of those energies' mean size.", "method": "Plane-wave PAW DFT. rev-vdW-DF2 made the structures and vibrations, from starts that learned potentials proposed, and r²SCAN+rVV10, optB88-vdW and RPBE are single points on those structures. optB88-vdW is close kin to rev-vdW-DF2, so their agreement shows little, and RPBE has no dispersion, so it binds large fragments too weakly. A star marks what is adsorbed. Each fragment is alone in its cell on a clean face, where a film that grows is crowded and rough. Energies are electronic, with no zero-point energy unless they say so. The slab is Ru56, with its lowest 28 atoms held, in a cell of 0.93 nm² by 25 Å, with a dipole correction. Its k-mesh is 2×2 shifted for structures and 3×3 for energies, which are extrapolated from a Gaussian smearing of 0.2 eV. Each energy had a search for lower electronic states. rev-vdW-DF2's also tested for a magnet, and the other methods have spin only where it found one. Free molecules and solids were relaxed in rev-vdW-DF2 too, in cells and meshes of their own, and each method has one cutoff for them and the slab. Atoms count as bonded within 1.22 times the sum of their covalent radii plus 0.1 Å, and hollows of different stacking aren't told apart. Wavenumbers are with the slab held still, so by the reduced mass the stretch of a bond to one of its atoms is too low, by up to about half where that atom is much the lighter.", "search": "The learned potential PET-MAD relaxed 112 starts, which were made by docking it at random sites. It then tried 96 changes to the lowest. Another learned potential relaxed 144 more starts. DFT relaxed 5 of the proposed structures.", "known_errors": ["Against 9 binding energies of H, O and small molecules on Ru, Rh and Ir, derived from measurements, the mean absolute error was 0.33 eV (29% of the mean size) in rev-vdW-DF2, 0.49 (43%) in r²SCAN+rVV10, 0.33 (29%) in optB88-vdW and 0.29 (25%) in RPBE. In rev-vdW-DF2, all of them were too strong. RPBE's error is mostly that of NH₃ and two alkanes, which it binds too weakly or not at all. In rev-vdW-DF2, 7 differences between them of over 0.2 eV (0.61 on average) were 25% off, and 100% had the right sign. So rev-vdW-DF2 missed our pass mark (0.2 eV and 25%, with differences under 50% off and 85% right in sign). Trends between faces are barely tested. No measured case had a halogen, a precursor or a large ligand, or was on Mo or a compound.", "A random 75 early fragments were searched again, about three times as hard and from another seed. In rev-vdW-DF2 that found a state over 0.1 eV lower (3% of a mean formation energy) in 6 of them, by at most 0.8 eV. The larger ones among them had had about 50 to 65 starts on PET-MAD, where later ones have 112."], "first_starts_that_became_something_else_on_PET-MAD": {"cyclo[C(O)CCHCHCH2CH2]* + H*": 13, "cyclo[CCCH(O)CH2CH2CH]* + H*": 3, "CCHCHCH2CH2CHO*": 3, "cyclo[CCH(O)CH2CH2CCH]* + H*": 2, "others": 8}, "formation_energy_eV": {"reaction": "H2O(g) + 6 CH4(g) → cyclo[CCH(O)CH2CH2CHCH]* + 9.5 H2(g)", "rev-vdW-DF2": 4.47, "r²SCAN+rVV10": 4.98, "optB88-vdW": 4.53, "RPBE": 7.25, "range": "2.78 eV, 52% of their mean size (0.51 eV without RPBE)", "signs": "agree"}, "in_rev-vdW-DF2": {"bonded": "O to 2 Ru; C to 2 Ru (×2); C to 1 Ru; H to 1 Ru", "bonds_to_the_slab_Å": {"O1–Ru(s)": [2.09, 2.11], "C4–Ru(s)": [2.06, 2.1], "C5–Ru(s)": [2.21, 2.52], "C7–Ru(s)": [2.22], "H11–Ru(s)": [1.9]}, "own_bonds_Å": {"O1–C2": 1.45, "C2–C4": 1.51, "C4–C5": 1.45, "C5–C7": 1.47, "C7–C9": 1.52, "C9–H11": 1.15, "C2–C12": 1.54, "C9–C12": 1.54}, "bader_charge_e": -0.98, "bader_charges_e": {"O1": -0.96, "C2": 0.47, "C4": -0.3, "C5": -0.17, "C7": -0.14, "C9": 0.03, "C12": 0.04}, "work_function_eV": {"clean": 5.2, "with_it": 4.23}, "d_band_centre_of_the_bonded_atoms_when_clean_eV": -1.38, "largest_move_of_a_slab_atom_Å": 0.14, "wavenumbers_cm-1": "117 148 200 236 242 329 336 363 420 471 509 528 610 651 766 792 826 867 881 914 959 967 1030 1063 1121 1142 1180 1227 1248 1261 1285 1295 1310 1401 1413 2408 2579 2884 2931 2934 2984 2987", "poses_and_their_eV_above_it_on_the_structures_mesh": [["O to 2 Ru; C to 2 Ru (×2); C to 1 Ru; H to 1 Ru", 0.0], ["O to 2 Ru; C to 2 Ru; C to 1 Ru (×2)", 0.13], ["O to 2 Ru; C to 2 Ru (×2); C to 1 Ru; H to 1 Ru", 0.14], ["O to 2 Ru; C to 2 Ru (×2); H to 1 Ru; C to 1 Ru", 0.22], ["O to 2 Ru; C to 2 Ru (×2); H to 1 Ru; C to 1 Ru", 0.36]], "structure_Å": "O1 0.00 0.00 1.53; C2 0.09 -1.21 2.33; H3 -0.79 -1.18 2.99; C4 0.00 -2.45 1.46; C5 0.99 -3.50 1.60; H6 0.62 -4.57 1.68; C7 2.37 -3.24 2.03; H8 2.84 -4.04 2.63; C9 2.60 -1.84 2.59; H10 3.44 -1.86 3.31; H11 2.95 -1.02 1.86; C12 1.34 -1.23 3.23; H13 1.55 -0.20 3.56; H14 1.09 -1.82 4.12; Ru(s) 1.07 0.23 -0.25; Ru(s) -1.56 0.25 0.13; Ru(s) 1.05 -2.46 -0.36; Ru(s) -1.57 -2.54 0.12; Ru(s) 1.09 -5.20 -0.25; Ru(s) 3.34 -3.78 0.11; Ru(s) 3.38 -1.09 0.01"}, "run_times": ["a search for a fragment's poses with the learned potential PET-MAD (70 atoms): 394 s on 16 vCPUs (Intel Xeon).", "relaxations with a learned potential, and not DFT (70 atoms): 20 s on one shared H100.", "rev-vdW-DF2 relaxation of a slab, 6 runs (56 to 70 atoms): 27 to 265 s each on 16 vCPUs (AMD EPYC, Intel Xeon).", "rev-vdW-DF2 single point on a slab, with a search for lower electronic states, 3 runs (56 to 70 atoms): 19 to 386 s each on 16 vCPUs (AMD EPYC).", "r²SCAN+rVV10 single point on a slab, with a search for lower electronic states, 2 runs (56 to 70 atoms): 107 to 126 s each on 16 vCPUs (AMD EPYC).", "optB88-vdW single point on a slab, with a search for lower electronic states, 2 runs (56 to 70 atoms): 39 to 68 s each on 16 vCPUs (AMD EPYC, Intel Xeon).", "RPBE single point on a slab, with a search for lower electronic states, 2 runs (56 to 70 atoms): 29 to 100 s each on 16 vCPUs (AMD EPYC, Intel Xeon).", "rev-vdW-DF2 force constants of an adsorbate by finite differences in the DFT code, 3 runs (70 atoms): 447 to 1,786 s each on 16 vCPUs (AMD EPYC, Intel Xeon)."]}